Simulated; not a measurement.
{"formula": "La2ScIn2", "space_group": "Immm", "property": "magnetic ground state among collinear orders", "method": {"name": "r²SCAN", "program": "dft", "known_error": "On metals with no moment on V to Ni or in an f shell in our tests, it told rightly whether a magnet has a net moment or is an antiferromagnet in 4 of 7, gave moments to 7 of 18 that have no magnetic order, and made weak magnets' moments several times too large. Its competing phases and elements may have used any of our builds. Put on one zero, their energies agreed within 0.13 meV per atom in nine of ten, but about one magnetic run in fifty ended in another state."}, "notes": ["The moments are spins alone, and a site's is that within a sphere whose radius is about 0.4 of its atom's shortest bond.", "The polarisation is averaged over about 0.1 eV.", "r²SCAN can give a metal moments that are too large, or that the real one lacks, and can choose the wrong order."], "caution": "Some of these results are doubtful; see the notes after them.", "values": {"magnetic_order": "ferromagnetic", "kind_of_order_is_decided_in_this_method": true, "net_moment_μB_per_formula_unit": 1.5, "magnetisation_T": 0.11, "site_moments_μB": {"La": 0.19, "Sc": 0.26}, "spin_polarisation_at_fermi_level_percent": 19, "list_of_orders": [{"order": "parallel spins", "energy_meV_per_magnetic_atom": 0}, {"order": "spins opposed in all of the Sc–Sc pairs at 4.71 Å, half at 6.48 Å and none at 6.67 Å (0.1 μB on La)", "energy_meV_per_magnetic_atom": 14.8}, {"order": "spins opposed in all of the Sc–Sc pairs at 4.71 Å, half at 6.48 Å and all at 6.67 Å (no moment on La)", "energy_meV_per_magnetic_atom": 15.6}, {"order": "spins opposed in none of the Sc–Sc pairs at 4.71 Å, half at 6.48 Å and all at 6.67 Å (0.1 μB on La)", "energy_meV_per_magnetic_atom": 16.1}]}, "structure": {"cell": {"a": 4.706, "b": 6.666, "c": 10.065}, "sites": [["La", "4i", 0, 0, 0.3003], ["Sc", "2b", 0, 0.5, 0.5], ["In", "4g", 0, 0.2733, 0]], "relaxed_in": "r²SCAN", "starting_structure": "a calculated one from the Alexandria database"}, "ground_state": {"method": "r²SCAN", "program": "dft", "energy_above_hull_meV_per_atom": 60}, "notes_on_the_results": {"notes": ["By their coarse meshes of k-points, the list's energies can be several meV off.", "This is the lowest state found from 18 collinear starts. The list's distances and energies, per La or Sc atom, are from rougher runs with fewer k-points, on the structure relaxed from parallel spins. With the two compared states relaxed and with the full k-points, the best other state of short period (spins opposed in all of the pairs at 4.71 Å, half at 6.48 Å and all at 6.67 Å) lies 14.7 meV per La or Sc atom higher. An order that turns over less often, as with two layers up and two down, or unevenly, as with one spin in four, lies closer to parallel spins, at +12.7 meV per La or Sc atom with the full k-points, but isn't counted as the best other state. The list leaves out further states, from +21 up."]}}